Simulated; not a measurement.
{"formula": "Hf3Sb", "space_group": "I-4", "property": "Mössbauer parameters", "of": {"nucleus": "121Sb"}, "method": {"name": "r²SCAN", "program": "dft", "known_error": "In our tests its isomer shifts missed 16 measured ones by 0.5 mm/s on average, and its quadrupole couplings missed 83 measured ones of various elements, three of them Sb's, by 10% in the median."}, "notes": ["The parameters are for atoms at rest. Velocities are for the γ ray of 37.13 keV. The coupling is eQVzz, for the ground level's tabulated quadrupole moment Q of −543 mb (Stone, IAEA, INDC(NDS)-0833, 2021).", "The isomer shift is against InSb, from the density at the nucleus by a straight line that is fitted to the measured shifts of 16 sites. In our tests that line put InSb itself at +0.47 mm/s, and not at zero. How well it ranks similar crystals hasn't been tested.", "Spin–orbit coupling is left out, which can move the gradients at and beside Hf and Sb. In our tests it moved some heavy elements' by next to nothing, and Bi's in Bi₂Se₃ by over half."], "caution": "The crystal's structure or ground state is in some doubt; see the notes after the results.", "structure": {"cell": {"a": 11.203, "c": 5.664}, "sites": [["Hf", "8g", 0.0241, 0.1454, 0.2245], ["Hf", "8g", 0.0821, 0.6059, 0.0459], ["Hf", "8g", 0.1854, 0.7152, 0.4886], ["Sb", "8g", 0.034, 0.2093, 0.7229]], "relaxed_in": "r²SCAN", "starting_structure": "a calculated one from the Materials Project"}, "values": {"sites": {"Sb": {"isomer_shift_mm_per_s": 2.43, "quadrupole_coupling_mm_per_s": -2.78, "Vzz_1e21_V_per_m2": 6.33, "asymmetry": 0.14, "Vzz_axis": "at 81° to its shortest bond (to Hf)"}}}, "ground_state": {"method": "r²SCAN", "program": "dft", "energy_above_hull_meV_per_atom": 0, "magnetic_order": "none"}, "notes_on_the_results": {"notes": ["By Löwdin's projections, Sb's valence shell holds 1.40 s and 3.69 p electrons, of which the p orbital along the axis of Vzz holds 1.21 electrons, and the two across it 1.24 each on average. These counts move charge from anions to cations, so they compare only between sites with like neighbours, and to about 0.03 electron. In our tests an imbalance of under 0.2 electron followed the gradient poorly. In a few test crystals an s electron was worth about −19 mm/s of shift, and a p electron +1.", "The remaining notes are on the crystal's structure and ground state.", "Learned potentials relaxed some other structures of this formula and put them higher, and DFT didn't calculate them, so one may still be lower."]}, "run_times": {"this_property": ["r²SCAN single point with electric field gradients, 2 runs (16 atoms): 41 s (320 k-points) and 75 s (648 k-points) on 16 vCPUs (AMD EPYC).", "r²SCAN single point (16 atoms, 320 k-points): 60 s on 16 vCPUs (AMD EPYC).", "Together these used 47 vCPU-minutes."]}}